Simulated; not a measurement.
{"formula": "Cu9O2(PO4)4(OH)2", "space_group": "P-1", "property": "magnetic ordering temperature, exchange couplings and magnons", "method": {"name": "r²SCAN+U (U = 3 eV on Cu) fit to collinear orders' energies, with a classical Monte Carlo", "program": "The DFT code and UppASD 6.0.2", "known_error": "Our tests had too few crystals with such spins to give its error."}, "notes": ["The couplings are from the energies of collinear orders, with the relaxed crystal held. 24 runs were made, in cells of up to 70 atoms. The k-meshes have 12 to 36 points.", "Without a U, this fit gave KCuF₃ five times its measured temperature, so with spins on Cu its temperatures may be far too high.", "The Curie–Weiss temperature is much rougher than an ordering temperature, and can have the wrong sign where couplings compete.", "A coupling's neighbours are the number of such pairs that an atom of its first site has, on average.", "With the same couplings, quantum spins S would have mean-field and Curie–Weiss temperatures (S + 1)/S times as large as these classical ones.", "With a U the couplings and magnons may still be too strong. Classical spins order too low, which can hide that in the temperature.", "An element's sites are numbered as they come in the structure.", "The remaining notes are on the crystal's structure and ground state.", "In our tests on ten oxides and oxychlorides of divalent Cu, the gap in r²SCAN with a U missed measured ones by 0.4 eV on average, and was from 1.0 too narrow to 0.4 too wide.", "r²SCAN+U can choose the wrong magnetic order, or give one to a crystal that really has none."], "caution": "Some of these results are doubtful; see the notes after them.", "values": {"neel_temperature_K": null, "mean_field_temperature_K": 74, "curie_weiss_temperature_K": -55, "model_keeps_the_order": true, "magnon_bandwidth_meV": 43, "mean_spins_with_what_they_induce_μB": {"Cu1": 1.0, "Cu2": 1.0, "Cu3": 1.0, "Cu4": 1.0, "Cu5": 1.0}, "chief_couplings": [{"pair": "Cu2–Cu5", "distance_Å": 2.84, "neighbours": 1, "spins": "parallel", "J_meV": 2.9}, {"pair": "Cu2–Cu2", "distance_Å": 3.08, "neighbours": 1, "spins": "opposed", "J_meV": -5.5}, {"pair": "Cu2–Cu3", "distance_Å": 3.26, "neighbours": 1, "spins": "opposed", "J_meV": -2.5}, {"pair": "Cu3–Cu4", "distance_Å": 3.37, "neighbours": 1, "spins": "opposed", "J_meV": -6.0}, {"pair": "Cu3–Cu5", "distance_Å": 3.44, "neighbours": 1, "spins": "opposed", "J_meV": -6.8}, {"pair": "Cu2–Cu4", "distance_Å": 3.46, "neighbours": 1, "spins": "opposed", "J_meV": -8.4}, {"pair": "Cu4–Cu5", "distance_Å": 3.57, "neighbours": 1, "spins": "opposed", "J_meV": -8.4}]}, "structure": {"cell": {"a": 5.926, "b": 8.17, "c": 8.845, "alpha": 113.65, "beta": 102.49, "gamma": 94.31}, "sites": [["Cu", "1a", 0, 0, 0], ["Cu", "2i", 0.0256, 0.3227, 0.3569], ["Cu", "2i", 0.1804, 0.4009, 0.0565], ["Cu", "2i", 0.3179, 0.217, 0.6798], ["Cu", "2i", 0.4337, 0.179, 0.2887], ["H", "2i", 0.1307, 0.0438, 0.3784], ["P", "2i", 0.2002, 0.753, 0.4064], ["P", "2i", 0.3386, 0.7283, 0.9703], ["O", "2i", 0.0091, 0.8255, 0.3147], ["O", "2i", 0.0851, 0.5985, 0.4386], ["O", "2i", 0.1555, 0.5667, 0.9452], ["O", "2i", 0.1644, 0.2431, 0.1669], ["O", "2i", 0.221, 0.1697, 0.4343], ["O", "2i", 0.2736, 0.9093, 0.0775], ["O", "2i", 0.3331, 0.9066, 0.583], ["O", "2i", 0.3332, 0.7121, 0.7903], ["O", "2i", 0.3667, 0.6729, 0.2953], ["O", "2i", 0.414, 0.2824, 0.9357]], "relaxed_in": "r²SCAN+U (U = 3 eV on Cu)", "starting_structure": "a measured one from the Crystallography Open Database"}, "ground_state": {"method": "r²SCAN+U", "program": "dft", "energy_above_hull_meV_per_atom": 0, "magnetic_order": "antiferromagnetic"}, "notes_on_the_results": {"notes": ["They are fitted to E = −Σ J e·e over pairs of unit vectors, so a positive J favours parallel spins. There are 16 couplings, out to 4.5 Å, which take in those of longer bonds. Of the couplings, 9 are too small to tell from none, and taken as none. The fit has no separate term for one bond within that reach, at 4.50 Å, so its coupling is either missing or taken in by others. The fit misses the energies by 0.96 meV per spin, where those energies span 17 meV per spin. So large a misfit could hide weak couplings that matter, so the results are rough.", "All of one atom's couplings add up to: Cu1 0.00, Cu2 +19.3, Cu3 +15.3, Cu4 +22.8, Cu5 +18.2 meV. In such a sum each counts as positive where it favours this order. In the model, parallel spins lie 16 meV per spin above this order, with the structure held.", "In the model this order is stable against every small turn, so no spiral, canting or other order lies lower.", "In a classical Monte Carlo (UppASD) it orders at 5.6 K, against 74 K in mean field. Its couplings of over a twentieth of the strongest join the spins only into chains. The Monte Carlo's figure then rests on what little holds the order together, and on the shape of the sample that was simulated, so it isn't given as a value. Whether and where the real crystal orders would also depend on quantum fluctuations and on the anisotropy, which is left out.", "The magnons are from linear spin-wave theory without anisotropy, and a softer mode lies below the long waves, so no speed is given for them."]}, "run_times": {"this_property": ["r²SCAN+U single point, 24 runs (spin-polarised): from 16 s to 36 s (both of those: 35 atoms, 36 k-points) on 16 vCPUs (AMD EPYC), summing to 10 min.", "UppASD, classical Heisenberg Monte Carlo temperature scan with the model's ground state and spin waves (18 spins and 26 couplings per cell, supercells of some thousands of spins): 76 s on 16 vCPUs (AMD EPYC).", "Together these used 3.0 vCPU-hours."]}}